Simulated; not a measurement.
{"formula": "Fe3Co5", "space_group": "Imm2", "property": "magnetic ground state among collinear orders", "method": {"name": "r²SCAN", "program": "dft", "known_error": "On metals of V to Ni other than oxides and halides in our tests, it told rightly whether a magnet has a net moment or is an antiferromagnet in 82 of 96, made strong magnets' net moments 14% too large on average, and gave moments to 13 of 22 that have no magnetic order. Its competing phases and elements may have used any of our builds. Put on one zero, their energies agreed within 0.13 meV per atom in nine of ten, but about one magnetic run in fifty ended in another state."}, "notes": ["The moments are spins alone, and a site's is that within a sphere whose radius is about 0.4 of its atom's shortest bond.", "A label such as Fe1 counts that element's sites, in the structure's order.", "Moments that are too large can reverse the polarisation's sign, as they do in iron.", "r²SCAN puts the magnetic metals Cr, Fe and Co too low in energy beside many of their compounds, so one that has been made can seem unstable, most of all where that element is among its competing phases.", "In our tests r²SCAN made most magnetic metals' net moments too large, a few by over half. A weak moment can be several times too large, and even a large one may not be real."], "caution": "Some of these results are doubtful; see the notes after them.", "structure": {"cell": {"a": 2.818, "b": 4, "c": 16.024}, "sites": [["Fe", "2a", 0, 0, 0], ["Fe", "2a", 0, 0, 0.2495], ["Fe", "2b", 0, 0.5, 0.373], ["Co", "2a", 0, 0, 0.5003], ["Co", "2a", 0, 0, 0.7485], ["Co", "2b", 0, 0.5, 0.1233], ["Co", "2b", 0, 0.5, 0.625], ["Co", "2b", 0, 0.5, 0.8743]], "relaxed_in": "r²SCAN", "starting_structure": "a calculated one from the Alexandria database"}, "values": {"magnetic_order": "ferromagnetic", "kind_of_order_is_decided_in_this_method": true, "net_moment_μB_per_formula_unit": 18.08, "magnetisation_T": 2.33, "site_moments_μB": {"Fe1": 2.95, "Fe2": 3.03, "Fe3": 2.96, "Co1": 2.04, "Co2": 1.97, "Co3": 2.1, "Co4": 2.02, "Co5": 1.97}, "spin_polarisation_at_fermi_level_percent": -58, "list_of_orders": [{"order": "parallel spins", "energy_meV_per_magnetic_atom": 0}, {"order": "spins opposed in none of the Co1–Co3 pairs at 2.43 Å, all of the Co4–Fe2 pairs at 2.44 Å, none of the Co2–Fe3 pairs at 2.44 Å, none of the Co3–Co4 pairs at 2.45 Å and none of the Co1–Co5 pairs at 2.46 Å", "energy_meV_per_magnetic_atom": 109}, {"order": "spins opposed in none of the Co1–Co3 pairs at 2.43 Å, none of the Co4–Fe2 pairs at 2.44 Å, none of the Co2–Fe3 pairs at 2.44 Å, none of the Co3–Co4 pairs at 2.45 Å and all of the Co1–Co5 pairs at 2.46 Å", "energy_meV_per_magnetic_atom": 113}, {"order": "spins opposed in all of the Co1–Co3 pairs at 2.43 Å, none of the Co4–Fe2 pairs at 2.44 Å, none of the Co2–Fe3 pairs at 2.44 Å, none of the Co3–Co4 pairs at 2.45 Å and none of the Co1–Co5 pairs at 2.46 Å", "energy_meV_per_magnetic_atom": 116}]}, "ground_state": {"method": "r²SCAN", "program": "dft", "energy_above_hull_meV_per_atom": 36}, "notes_on_the_results": {"notes": ["By their coarse meshes of k-points, the list's energies can be several meV off.", "The polarisation is averaged over about 0.1 eV, and is negative since it favours the minority spin.", "Another structure of this formula, one from Alexandria in space group Cmmm, lies 21 meV per atom below the crystal.", "This is the lowest state found from 50 collinear starts. The list's distances and energies, per Fe or Co atom, are from rougher runs with fewer k-points, on the structure relaxed from parallel spins. With the two compared states relaxed and with the full k-points, the best other state lies 100 meV per Fe or Co atom higher. The list leaves out further states, from +142 up."]}}